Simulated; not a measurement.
{"formula": "La2Pt8Sn", "space_group": "Amm2", "property": "Mössbauer parameters", "of": {"nucleus": "119Sn"}, "method": {"name": "r²SCAN", "program": "dft", "known_error": "In our tests its isomer shifts missed 27 measured ones by 0.12 mm/s on average, and its splittings were typically a quarter off, and too large for tin(II)."}, "notes": ["The parameters are for atoms at rest. Velocities are for the γ ray of 23.87 keV. The splitting has the sign of eQVzz, for the excited level's tabulated quadrupole moment Q of −132 mb (Stone, IAEA, INDC(NDS)-0833, 2021).", "The isomer shift is against CaSnO₃ or SnO₂, from the density at the nucleus by a straight line that is fitted to the measured shifts of 27 sites. How well it ranks similar crystals hasn't been tested.", "Spin–orbit coupling is left out, which can move the gradients at and beside Pt and Sn. In our tests it moved some heavy elements' by next to nothing, and Bi's in Bi₂Se₃ by over half."], "values": {"sites": {"Sn": {"isomer_shift_mm_per_s": 1.52, "quadrupole_splitting_mm_per_s": 1.02, "Vzz_1e21_V_per_m2": -11.8, "asymmetry": 0.54, "Vzz_axis": "along c (towards a neighbouring Pt)"}}}, "structure": {"cell": {"a": 4.326, "b": 18.047, "c": 5.606}, "sites": [["La", "4d", 0, 0.128, 0], ["Pt", "2a", 0, 0, 0.4412], ["Pt", "2b", 0.5, 0, 0.149], ["Pt", "4d", 0, 0.2039, 0.4844], ["Pt", "4e", 0.5, 0.1182, 0.455], ["Pt", "4e", 0.5, 0.2534, 0.2332], ["Sn", "2b", 0.5, 0, 0.7089]], "relaxed_in": "r²SCAN", "starting_structure": "a guess, made by putting other elements into a known structure and scaling its cell"}, "ground_state": {"method": "r²SCAN", "program": "dft", "energy_above_hull_meV_per_atom": 27, "magnetic_order": "none"}, "notes_on_the_results": {"notes": ["By Löwdin's projections, Sn's valence shell holds 1.36 s and 2.86 p electrons, of which the p orbital along the axis of Vzz holds 1.01 electrons, and the two across it 0.92 each on average. These counts move charge from anions to cations, so they compare only between sites with like neighbours, and to about 0.03 electron. In our tests an imbalance of under 0.2 electron followed the gradient poorly. In a few test crystals an s electron was worth about +3.6 mm/s of shift, and a p electron −0.4."]}, "run_times": {"this_property": ["r²SCAN single point with electric field gradients (11 atoms, 864 k-points): 30 s on 16 vCPUs (AMD EPYC).", "r²SCAN single point with electric field gradients (11 atoms, 384 k-points): 53 s on 4 vCPUs (AMD EPYC).", "r²SCAN single point (11 atoms, 384 k-points): 77 s on 4 vCPUs (AMD EPYC).", "Together these used 17 vCPU-minutes."]}}